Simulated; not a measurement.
{"material": "amorphous Si₄₁B₂₉Ca₁₆Y₁₄ oxide", "nominal_atomic_percent": {"B": 11.05, "Ca": 6.1, "O": 61.9, "Si": 15.62, "Y": 5.33}, "how_its_cells_were_made": "The learned potential PET-MAD-S 1.6 cooled 6 melts of about 98 atoms (starting temperature 3900 to 4500 K) at 110 to 120 K/ps, with its pressure corrected to DFT's, to 45% of their starting temperature, and then to 300 K in a few ps. VASP, in r²SCAN+rVV10 without spin, then relaxed each glass's atoms and volume at 0 K. Springs kept the hot anions from pairing. So fast a quench leaves more disorder than a real glass has, and the composition may really crystallise or unmix.", "cell": "Number 6 of 6. One cell's values scatter about the glass's.", "atoms_in_the_cell": {"B": 11, "Ca": 6, "O": 60, "Si": 15, "Y": 5}, "structure": {"method": "A learned potential's quench, last relaxed in r²SCAN+rVV10 by our DFT code.", "cubic_cell_side_angstrom": 10.865, "positions_angstrom": {"B": [[8.08, 4.55, 1.42], [8.21, 3.53, 6.33], [5.41, 3.08, 8.28], [4.19, 9.37, 5.53], [3.64, 10.6, 3.33], [5.97, 4.46, 5.56], [2.51, 7.57, 9.16], [6.89, 8.17, 7.74], [6.74, 0.21, 0.42], [3.9, 4.63, 4.16], [4.27, 6.97, 0.81]], "Ca": [[5.44, 4.22, 10.76], [1.51, 0.11, 5.26], [4.47, 7.68, 3.3], [7.83, 10.78, 3.8], [4.56, 10.68, 8.65], [9.24, 4.5, 9.43]], "O": [[0.05, 4.15, 4.51], [1.64, 8.74, 6.16], [6.83, 9.52, 8.02], [4.64, 4.27, 8.42], [7.67, 3.49, 2.24], [6.48, 9.75, 0.47], [0.27, 2.47, 6.58], [4.36, 5.53, 3.31], [6.17, 5.82, 5.67], [7.99, 7.58, 7.22], [2.61, 6.21, 8.86], [3.59, 9.55, 4.26], [6.85, 0.13, 5.8], [4.26, 10.34, 6.41], [7.59, 4.75, 0.19], [1.35, 6.54, 4.49], [6.6, 3.14, 9.03], [0.5, 4.19, 10.13], [5.04, 1.95, 7.72], [2.84, 3.44, 10.82], [0.59, 9.09, 3.91], [0.97, 1.76, 0.47], [9.45, 10.13, 2.35], [1.22, 5.07, 2.28], [10.51, 7.67, 1.98], [3.82, 10.3, 2.04], [7.33, 0.92, 1.46], [10.79, 1.39, 4.22], [1.32, 7.78, 10.0], [9.87, 6.79, 10.52], [10.1, 7.63, 5.58], [4.13, 5.89, 0.06], [5.77, 7.38, 7.87], [3.81, 6.04, 6.65], [3.41, 1.01, 3.74], [4.81, 3.92, 5.02], [6.51, 8.98, 3.07], [8.02, 7.79, 1.15], [4.84, 8.13, 5.55], [8.87, 2.12, 10.18], [8.71, 4.13, 7.38], [2.16, 4.14, 7.37], [2.62, 4.21, 4.34], [3.13, 7.54, 1.33], [10.12, 9.55, 10.21], [6.78, 3.51, 6.07], [3.49, 0.43, 10.5], [8.0, 1.05, 7.96], [0.93, 10.03, 1.48], [6.32, 1.67, 3.69], [10.36, 7.87, 8.16], [3.36, 8.57, 9.15], [9.06, 5.43, 1.9], [5.25, 2.59, 1.41], [9.11, 9.85, 6.7], [1.57, 2.07, 8.79], [2.73, 1.7, 6.37], [8.85, 2.8, 5.36], [6.52, 0.8, 10.07], [5.5, 7.47, 1.17]], "Si": [[1.26, 5.01, 3.87], [0.79, 7.93, 5.1], [1.42, 2.85, 10.21], [1.73, 2.57, 7.24], [6.67, 8.54, 1.55], [7.7, 10.61, 7.07], [3.31, 5.11, 7.85], [6.59, 2.27, 2.25], [7.58, 1.82, 9.31], [9.44, 8.25, 6.9], [10.56, 8.1, 9.74], [9.33, 6.88, 1.22], [5.18, 6.83, 6.46], [10.46, 2.68, 5.08], [10.77, 9.23, 2.45]], "Y": [[4.93, 1.56, 5.51], [1.91, 5.55, 0.4], [2.66, 9.47, 0.32], [10.06, 0.52, 0.57], [3.24, 1.65, 1.36]]}}, "density": {"method": "The volume that VASP's r²SCAN+rVV10 gave after the learned potential's quench.", "known_error": "It was 4% from the measured density (root mean square) in 45 oxide glasses and dense films.", "g_per_cm3": 2.83}, "thermal_conductivity": {"method": "Calculated by the harmonic theory of Allen and Feldman, in r²SCAN+rVV10 without spin, by our plane-wave PAW DFT code. That relaxed the cell's atoms again at its volume, to 0.003 eV/Å, and found its force constants by perturbation theory, at 500 eV and Γ. They were interpolated to 4×4×4 wavevectors, with the long-ranged forces of the Born charges. A mode's diffusivity sums its couplings to the others by the heat flux, and we gave that sum's delta function a Gaussian's standard deviation of 1.4 meV, which is four spacings of the lower half of the modes. The modes have Bose–Einstein statistics, and the structure is frozen at every temperature. Anharmonicity, the long free paths of sound waves, any electrons' heat and a film's interfaces are left out.", "known_error": "It usually reads low, and it failed its check on films. For about 55 bulk oxide glasses at room temperature, it gave a median 0.8 of the measured value, and 0.65 to 1.1 for eight in ten. About a quarter of those were measured as diffusivities, which we multiplied by our own heat capacities. For 19 oxide and nitride films the median was 0.8 too, but that range was 0.5 to 1.6, and it predicted the changes between one laboratory's films no better than assuming none. In–Zn and In–Ga–Zn oxides read 0.45 to 0.75, and no oxide of Hf or Zr could be checked. Other temperatures are nearly unchecked, and the cold values can be much lower still, as Si₃N₄'s was at 100 K.", "cautions": ["Some of these results are doubtful; see the notes after them."], "at_300_k_w_per_m_k": 0.739, "along_x_y_and_z_at_300_k_w_per_m_k": [0.718, 0.815, 0.684], "by_temperature_w_per_m_k": {"100 K": 0.431, "150 K": 0.557, "200 K": 0.639, "250 K": 0.696, "300 K": 0.739, "400 K": 0.798, "500 K": 0.836, "600 K": 0.862}, "notes_on_the_results": {"cautions": ["In this cell, some interpolated modes away from Γ are imaginary, and are left out."]}}, "dielectric_response": {"method": "Perturbation theory in r²SCAN+rVV10 by our DFT code, on a shifted 2×2×2 mesh, with the ions' part from the harmonic modes at Γ. One soft mode can dominate that part in a cell.", "known_error": "These weren't themselves checked against measurements. In 356 oxide cells both constants were a median 2% above those of a method in VASP, whose static constant erred by about 25% against measured oxides. That one was 1.6 to 1.8 times too high for five of nine films with much La or Zr, and only 0.4 to 0.6 of the four highest measured constants, those of Nb₂O₅, SrTa₂O₆, LaLuO₃ and a bismuth borate.", "electronic_dielectric_constant": 2.59, "static_dielectric_constant": 7.56, "mean_born_charges_e": {"B": 2.18, "Ca": 2.38, "O": -1.74, "Si": 3.24, "Y": 3.51}}, "run_times": ["r²SCAN+rVV10 relaxation, perturbation theory with a field and Allen–Feldman sums in our DFT code (97 atoms): 453 s on 16 vCPUs (AMD EPYC)."]}